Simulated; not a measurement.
{"formula": "ZrFe2", "space_group": "Fd-3m", "property": "the elastic constants, and the bulk, shear and Young's moduli", "method": {"name": "small strains, starting from the crystal as relaxed in r²SCAN+D3", "program": "our DFT code", "run_in": "r²SCAN+D3", "as_run": ["Our DFT code strained the relaxed crystal, in r²SCAN+D3."], "in_general": "The cell is strained slightly along each independent direction, its atoms are relaxed, and the elastic constants are read from the stresses, in the ground state's own method and magnetic order. The moduli are Hill's means for a dense polycrystal at 0 K. They say how a perfect crystal gives at first, and nothing of when it yields or breaks. Our DFT code, VASP or ABINIT gives the forces and stresses, and our own scripts fit the constants to them. Outside our DFT code they also relax the atoms, and they correct VASP's stress for its cutoff."}, "notes": ["Our DFT code strained the relaxed crystal, in r²SCAN+D3."], "values": {"bulk_modulus_in_GPa": 139, "shear_modulus_in_GPa": 87, "Young's_modulus_in_GPa": 217}, "structure": {"origin_choice": 2, "cell": {"a": 7.064}, "sites": [["Zr", "8a", 0.125, 0.125, 0.125], ["Fe", "16d", 0.5, 0.5, 0.5]], "relaxed_in": "r²SCAN+D3", "starting_structure": "a measured one from the Crystallography Open Database"}, "notes_on_the_results": {"notes": ["Elastic constants in GPa (atoms relaxed under strains of about 2%): C₁₁ = 238, C₁₂ = 90.1, C₄₄ = 97.8.", "A polycrystal, by Hill's mean: bulk modulus 139 GPa, shear modulus 87.4 GPa, Young's modulus 217 GPa, Poisson's ratio 0.24."]}, "run_times": {"this_calculation": ["Our DFT code, r²SCAN+D3 relaxation in a fixed cell for the elastic constants, 3 runs (6 atoms, 14×14×14 k-mesh, spin-polarised): from 24 s (1 step) to 80 s (3 steps) on 16 vCPUs (AMD EPYC), summing to 3.0 min."]}}